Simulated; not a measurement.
{"material": "amorphous SiO₂/largely crystalline HfO₂ with an oxide layer of 50% Ce and 50% Cs, at 3.6×10¹⁴ cations/cm²", "family": "thinner and thicker dipole layers between amorphous silica and largely crystalline hafnia", "design": {"dopant": "Ce", "codopant": "Cs", "share": 50, "cations": 4}, "added_cations_1e14_per_cm2": {"Ce": 1.81, "Cs": 1.81}, "method": "Learned potentials made this structure. NEP89 quenched the two films, and PET-MAD relaxed them, and then, with every mass set to 25 u, melted the middle of the stack at 5000 K, held it at 3200 K for 4.5 ps, cooled it to 1400 K in 9 ps and then to 100 K, and relaxed it. r²SCAN at 500 eV (PAW, Γ point, dipole correction) then relaxed it for up to 12 steps, towards 0.12 eV/Å. Atoms tagged 0 stayed where the potentials put them, and those tagged 2 moved as one body. The undoped stacks' and crystalline oxides' values were calculated beforehand in the DFT code, with the same PAW files. A threshold shift is the vacuum step of a blank, which is the same stack with a layer of HfO₂, less this stack's. The blank's layer has as many cations as this one. What HSE06 adds to the blank is taken from a blank with eight. No cell was tested for whether bonds still join the silica to the hafnia.", "check_against_measurements": "At this dose the method failed its check. With La, Al and Y, mean shifts from the blank were 0.165 V off, where predicting no shift gives 0.166, though the three came out in the measured order. From the stack with no layer, which wasn't the check's zero, they were 0.05 V off. The measured values were interpolated or scaled from other doses, and the other elements and quantities are unchecked at this one. No measured shift was compared for Ce. No measured shift was compared for Cs.", "limits": "There is no silicon channel, gate metal or fixed charge, and the layer was put at the interface by hand. The potentials have no explicit long-range electrostatics. PET-MAD's energies favour large dipoles more than r²SCAN's do, so it probably exaggerates differences between layers. The slab's free faces can set its gap. The melt's height is fixed by an assumed volume for each oxide, which the added thickness mostly repeats.", "note": "This is one small glass. Its step scatters from glass to glass by 0.6 to 1.2 V, depending on the layer, so only the mean of many is a prediction. A state's shares are as the DFT code divides it among the atoms, and another division would give other shares.", "zero_of_the_shifts": "The blank only adds HfO₂ to HfO₂, which should shift nothing, yet its vacuum step lies 0.21 ± 0.05 V from that of the stack with no layer, for an unknown cause. So the zero of these shifts is unsure by about that much, and those from the blank were mostly more negative than the measured ones.", "threshold_shift_of_all_cells_V": {"mean": -0.886, "standard_error": 0.075, "cells": 119, "mean_from_the_stack_with_no_layer": -0.658}, "r2SCAN": {"vacuum_step_hafnia_less_silica_eV": -1.273, "slab_gap_eV": 1.637, "highest_filled_state_shares": {"O": 0.94, "Si": 0.0, "Hf": 0.05, "Ce": 0.0, "Cs": 0.0}, "lowest_empty_state_shares": {"O": 0.04, "Si": 0.0, "Hf": 0.0, "Ce": 0.96, "Cs": 0.0}, "threshold_shift_V": -0.322, "largest_force_left_eV_per_angstrom": 0.2, "dopants": {"Ce": {"effective_coordination_number": 4.78, "oxygen_bond_angstrom": 2.223, "share_of_its_oxygens_on_Si": 0.3, "share_of_its_oxygens_on_Hf": 0.8}, "Cs": {"effective_coordination_number": 7.96, "oxygen_bond_angstrom": 3.232, "share_of_its_oxygens_on_Si": 0.59, "share_of_its_oxygens_on_Hf": 0.53}}, "Si_O_Si_bridges": 44, "oxygens_on_one_Si": 8, "O_O_bonds": 0}, "structure_from_the_learned_potentials": {"cell_angstrom": [10.5, 10.5, 28.0], "elements": "O O Si O O O O O O Si Si O Si Si Si O O O Si O O O Si O O O Si Si O O Si O O O Si O Si O O Si O O O O O Si O Si O Si Si O O Si Si Si O O O O O Si O O O O Si Si O O O O Hf O O Hf Hf O O Hf O O O Hf O O O O O O O O O Hf O O O Hf Hf O O Hf O Hf O O Hf O Hf O Hf O O O Hf O Hf Hf O O O O O Hf Hf O Hf Hf Hf Hf O O O O O O Hf O O O O Hf O O Ce Cs O Cs Ce O O O O", "tags": "011110111000001011111011111000010110111000100010011000110110111011010101211221211111222112112222112221111222212121111222221121121111112211222222111111111", "positions_angstrom": [[4.499, 5.243, 7.953], [2.156, 2.819, 9.49], [5.637, 3.833, 11.145], [0.624, 10.069, 16.991], [3.412, 6.961, 13.05], [5.368, 9.921, 7.782], [5.246, 5.248, 11.951], [0.981, 8.673, 10.596], [7.816, 5.541, 11.066], [0.792, 3.009, 8.603], [7.914, 2.068, 6.329], [8.447, 5.785, 8.462], [2.76, 0.124, 5.588], [0.438, 2.083, 5.818], [7.25, 5.553, 9.584], [2.792, 8.955, 5.175], [0.025, 2.121, 12.255], [9.262, 7.454, 11.623], [8.679, 6.093, 12.295], [6.07, 6.61, 9.293], [9.818, 5.082, 12.656], [0.823, 3.657, 5.434], [4.597, 6.824, 11.974], [6.174, 0.985, 9.836], [0.87, 7.9, 13.118], [8.641, 1.256, 10.554], [1.875, 10.072, 10.524], [3.788, 9.513, 7.976], [1.086, 4.467, 7.884], [6.609, 2.054, 5.324], [2.963, 7.455, 6.006], [1.983, 4.022, 11.927], [4.731, 3.863, 5.698], [7.682, 6.391, 13.576], [4.47, 6.1, 9.352], [4.02, 1.155, 5.17], [2.856, 3.717, 10.635], [2.311, 8.351, 15.106], [5.804, 7.802, 12.478], [8.201, 5.135, 7.005], [9.337, 1.757, 5.576], [6.716, 5.608, 6.436], [0.714, 0.662, 10.067], [8.079, 3.522, 7.033], [2.84, 0.066, 7.208], [6.01, 0.874, 8.198], [6.336, 4.161, 9.689], [5.057, 2.26, 5.856], [9.622, 5.495, 6.235], [10.172, 1.746, 10.721], [7.153, 1.349, 11.107], [3.342, 8.028, 7.483], [1.396, 0.926, 5.128], [5.08, 5.308, 6.423], [2.072, 7.188, 13.985], [6.735, 7.71, 13.815], [7.493, 1.018, 7.519], [3.15, 9.798, 9.511], [4.268, 2.978, 11.047], [1.676, 6.366, 6.023], [3.359, 5.114, 10.004], [8.469, 10.2, 13.268], [10.105, 3.014, 9.673], [4.261, 6.503, 5.625], [4.128, 7.292, 10.484], [6.666, 2.753, 11.824], [0.707, 5.04, 6.372], [0.021, 8.401, 11.855], [0.707, 1.94, 7.4], [2.231, 10.491, 12.067], [5.08, 1.998, 7.469], [7.219, 0.33, 12.406], [9.116, 4.656, 21.333], [5.576, 10.0, 19.216], [3.486, 2.025, 17.026], [3.864, 2.069, 22.438], [7.364, 2.07, 22.44], [1.768, 2.331, 14.342], [5.614, 6.018, 22.813], [5.611, 8.45, 17.023], [9.804, 3.548, 14.942], [8.37, 2.101, 17.956], [7.828, 8.904, 13.982], [0.497, 6.271, 18.698], [0.36, 8.793, 21.057], [9.117, 3.214, 22.862], [3.864, 8.792, 21.054], [5.798, 1.967, 18.655], [7.595, 7.398, 16.904], [3.868, 6.07, 20.855], [9.195, 10.219, 19.077], [1.617, 5.687, 14.39], [7.359, 8.791, 21.055], [9.109, 9.905, 21.34], [7.362, 6.072, 20.855], [9.11, 0.77, 22.812], [2.188, 2.066, 19.181], [2.288, 8.637, 17.152], [5.612, 9.908, 21.343], [7.369, 3.542, 21.047], [2.113, 3.212, 22.856], [0.581, 0.78, 18.674], [4.033, 9.87, 17.083], [2.198, 3.428, 17.692], [7.559, 4.61, 17.202], [0.365, 6.073, 20.853], [5.617, 4.658, 21.331], [5.613, 0.773, 22.819], [0.361, 7.315, 22.443], [2.103, 4.855, 19.27], [3.863, 7.316, 22.443], [9.234, 7.352, 18.893], [9.108, 8.46, 22.867], [5.744, 7.283, 18.697], [0.755, 4.061, 13.521], [3.899, 7.326, 17.007], [7.276, 0.455, 18.661], [0.363, 2.069, 22.437], [2.112, 6.016, 22.809], [3.867, 3.54, 21.045], [2.113, 0.77, 22.81], [0.36, 0.821, 20.854], [9.777, 9.819, 12.309], [9.484, 3.598, 16.79], [7.359, 7.316, 22.444], [2.188, 7.357, 18.812], [3.904, 0.869, 18.577], [2.112, 9.904, 21.338], [7.542, 6.328, 18.625], [7.117, 3.45, 18.788], [2.192, 10.045, 19.056], [5.765, 7.826, 15.084], [8.89, 4.674, 19.259], [3.689, 4.709, 17.313], [3.87, 0.821, 20.856], [2.112, 8.459, 22.866], [3.904, 6.107, 18.65], [7.164, 9.944, 16.981], [7.36, 0.822, 20.856], [0.365, 3.542, 21.043], [5.61, 8.463, 22.872], [2.116, 4.656, 21.331], [9.113, 6.018, 22.811], [5.615, 3.216, 22.858], [9.261, 8.767, 16.937], [4.63, 0.51, 14.184], [0.472, 4.817, 17.294], [5.289, 4.621, 15.055], [0.896, 0.659, 13.784], [0.431, 2.265, 17.328], [5.728, 4.83, 19.244], [0.445, 7.495, 16.975], [9.233, 0.497, 14.433]]}, "structure_after_r2SCAN": {"cell_angstrom": [10.5, 10.5, 28.0], "elements": "O O Si O O O O O O Si Si O Si Si Si O O O Si O O O Si O O O Si Si O O Si O O O Si O Si O O Si O O O O O Si O Si O Si Si O O Si Si Si O O O O O Si O O O O Si Si O O O O Hf O O Hf Hf O O Hf O O O Hf O O O O O O O O O Hf O O O Hf Hf O O Hf O Hf O O Hf O Hf O Hf O O O Hf O Hf Hf O O O O O Hf Hf O Hf Hf Hf Hf O O O O O O Hf O O O O Hf O O Ce Cs O Cs Ce O O O O", "tags": "011110111000001011111011111000010110111000100010011000110110111011010101211221211111222112112222112221111222212121111222221121121111112211222222111111111", "positions_angstrom": [[4.499, 5.243, 7.953], [2.208, 2.712, 9.364], [5.802, 3.508, 10.998], [0.891, 8.793, 16.879], [3.597, 6.485, 12.993], [5.368, 9.921, 7.782], [5.42, 4.898, 11.833], [1.166, 8.434, 10.598], [8.052, 5.141, 11.01], [0.792, 3.009, 8.603], [7.914, 2.068, 6.329], [8.447, 5.785, 8.462], [2.76, 0.124, 5.588], [0.438, 2.083, 5.818], [7.36, 5.311, 9.597], [2.792, 8.955, 5.175], [0.196, 1.802, 12.235], [9.585, 7.023, 11.53], [8.987, 5.671, 12.19], [6.14, 6.341, 9.463], [10.068, 4.617, 12.6], [0.823, 3.657, 5.434], [4.773, 6.459, 11.927], [6.271, 0.819, 9.82], [1.095, 7.528, 13.122], [8.781, 0.991, 10.528], [1.973, 9.878, 10.561], [3.788, 9.513, 7.976], [1.086, 4.467, 7.884], [6.609, 2.054, 5.324], [2.963, 7.455, 6.006], [2.259, 3.59, 11.908], [4.731, 3.863, 5.698], [8.02, 5.977, 13.478], [4.525, 5.951, 9.401], [4.02, 1.155, 5.17], [3.028, 3.444, 10.532], [2.653, 7.67, 15.116], [6.01, 7.382, 12.433], [8.201, 5.135, 7.005], [9.337, 1.757, 5.576], [6.716, 5.608, 6.436], [0.836, 0.449, 10.036], [8.079, 3.522, 7.033], [2.84, 0.066, 7.208], [6.01, 0.874, 8.198], [6.528, 3.874, 9.569], [5.057, 2.26, 5.856], [9.622, 5.495, 6.235], [10.299, 1.513, 10.694], [7.289, 1.067, 11.081], [3.342, 8.028, 7.483], [1.396, 0.926, 5.128], [5.08, 5.308, 6.423], [2.276, 6.692, 13.911], [6.98, 7.203, 13.728], [7.493, 1.018, 7.519], [3.246, 9.723, 9.532], [4.444, 2.669, 10.778], [1.676, 6.366, 6.023], [3.464, 4.91, 10.042], [8.569, 9.826, 13.229], [10.192, 2.872, 9.754], [4.261, 6.503, 5.625], [4.191, 7.109, 10.536], [6.8, 2.476, 11.785], [0.707, 5.04, 6.372], [0.246, 8.068, 11.86], [0.707, 1.94, 7.4], [2.272, 10.232, 12.125], [5.08, 1.998, 7.469], [7.355, -0.001, 12.336], [9.55, 3.28, 21.1], [6.055, 8.616, 18.965], [3.984, 0.793, 16.78], [4.299, 0.694, 22.206], [7.799, 0.694, 22.208], [2.178, 1.958, 14.359], [6.048, 4.643, 22.58], [5.996, 7.287, 17.027], [10.179, 2.642, 14.73], [8.936, 0.758, 17.89], [7.912, 8.514, 13.876], [0.956, 4.945, 18.512], [0.795, 7.417, 20.824], [9.551, 1.838, 22.63], [4.298, 7.416, 20.821], [6.26, 0.607, 18.425], [7.913, 6.066, 16.733], [4.302, 4.694, 20.622], [9.616, 8.824, 18.911], [1.76, 5.227, 14.318], [7.793, 7.415, 20.822], [9.543, 8.529, 21.107], [7.796, 4.696, 20.622], [9.544, -0.606, 22.58], [2.544, 0.804, 18.832], [2.68, 7.452, 17.128], [6.046, 8.533, 21.11], [7.803, 2.166, 20.814], [2.548, 1.836, 22.623], [0.921, -0.437, 18.422], [4.434, 8.68, 16.996], [2.637, 2.174, 17.299], [7.963, 3.236, 16.97], [0.799, 4.697, 20.62], [6.051, 3.282, 21.099], [6.047, -0.602, 22.586], [0.795, 5.94, 22.21], [2.55, 3.502, 19.006], [4.297, 5.94, 22.21], [9.634, 5.974, 18.664], [9.542, 7.084, 22.634], [6.133, 5.928, 18.573], [1.021, 3.606, 13.441], [4.29, 6.157, 16.88], [7.76, -0.87, 18.481], [0.797, 0.693, 22.204], [2.546, 4.641, 22.576], [4.301, 2.165, 20.812], [2.547, -0.606, 22.577], [0.794, -0.554, 20.621], [9.922, 9.423, 12.35], [9.891, 2.333, 16.574], [7.793, 5.94, 22.211], [2.624, 6.045, 18.73], [4.321, -0.339, 18.366], [2.546, 8.528, 21.105], [7.912, 4.967, 18.403], [7.555, 2.104, 18.568], [2.546, 8.789, 18.849], [6.069, 7.032, 15.015], [9.321, 3.317, 19.018], [4.085, 3.508, 16.984], [4.304, -0.554, 20.623], [2.546, 7.083, 22.633], [4.307, 4.804, 18.428], [7.694, 8.628, 16.821], [7.794, -0.554, 20.624], [0.799, 2.166, 20.81], [6.044, 7.087, 22.639], [2.55, 3.28, 21.099], [9.547, 4.643, 22.578], [6.049, 1.84, 22.625], [9.671, 7.379, 16.841], [4.652, -0.541, 14.12], [0.865, 3.527, 17.081], [5.848, 3.774, 14.745], [0.954, 0.444, 13.884], [0.868, 0.942, 16.835], [6.15, 3.455, 19.006], [0.948, 6.217, 16.865], [9.25, 0.171, 14.405]]}, "run_times": ["melt and quench of 2 cells with the learned potential PET-MAD, 64 runs (153 atoms): 3,071 to 5,132 s each on 4 vCPUs (AMD EPYC, Intel Xeon).", "r²SCAN relaxation, 125 runs (153 atoms): 310 to 4,930 s each on 16 vCPUs (AMD EPYC, Intel Xeon).", "HSE06 single point, 4 runs (153 atoms): 398 to 984 s each on 16 vCPUs (AMD EPYC, Intel Xeon).", "r²SCAN relaxation, with no result as it passed its time limit: 21,604 s on 16 vCPUs (AMD EPYC)."]}